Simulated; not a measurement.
{"formula": "TlGeCl2F", "space_group": "P2_1/m", "property": "band gap", "method": {"name": "HSE06, without phonons or spin–orbit coupling, but for the values that name the coupling", "program": "dft", "known_error": "In our tests on ten halides of Tl or Pb, HSE06 without spin–orbit coupling missed the measured gap by 0.3 eV on average, either way."}, "notes": ["The change that spin–orbit coupling makes to the gap is from HSE06 made self-consistent with it.", "In our tests on five halides of Tl or Pb, HSE06's gap with the coupling was 0.4 to 1.0 eV narrower than the measured one.", "Coordinates of k are in the reciprocal axes of the conventional cell."], "values": {"band_gap_eV": 4.03, "gap_type": "direct", "valence_top_at": "zone-boundary point k = (0.5, 0, −0.5)", "conduction_bottom_at": "zone-boundary point k = (0.5, 0, −0.5)", "least_direct_gap_eV": 4.03, "band_gap_with_spin_orbit_eV": 3.87, "gap_type_with_spin_orbit": "indirect, but nearly direct", "least_direct_gap_with_spin_orbit_eV": 3.89}, "structure": {"cell": {"a": 5.156, "b": 7.414, "c": 7.767, "beta": 112.08}, "sites": [["Tl", "2e", 0.1407, 0.25, 0.2996], ["Ge", "2e", 0.5051, 0.25, 0.9154], ["Cl", "4f", 0.3608, 0.0173, 0.6914], ["F", "2e", 0.1742, 0.25, 0.9463]], "relaxed_in": "r²SCAN+rVV10", "starting_structure": "a calculated one, made by putting other elements into a structure from the Materials Project or the Crystallography Open Database and relaxing it with the learned potential PET-OMat"}, "ground_state": {"method": "r²SCAN+rVV10", "program": "dft", "energy_above_hull_meV_per_atom": 65, "band_gap_eV": 3.5, "band_gap_with_spin_orbit_eV": 3.34, "magnetic_order": "none"}, "notes_on_the_results": {"notes": ["The valence bands are as high at a point near k = (0.5, 0.21, −0.5), to within 0.01 eV.", "The conduction bands are as low at a point near k = (0.42, 0, −0.52), to within 0.01 eV."]}, "run_times": {"this_property": ["HSE06 single point with band energies, 2 runs (10 atoms, 20 k-points): 8 s (bands at 5 k-points) and 15 s (bands at 8 k-points) on 16 vCPUs (AMD EPYC).", "HSE06+SOC single point with band energies (10 atoms, 20 k-points, bands at 5 k-points): 73 s on 16 vCPUs (Intel Xeon 6975P-C).", "Together these used 26 vCPU-minutes."]}}